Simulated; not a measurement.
{"material": "amorphous SiO₂/largely crystalline HfO₂ with an oxide layer of 75% Na and 25% Sn", "family": "dipole layers between amorphous silica and largely crystalline hafnia", "design": {"dopant": "Sn", "codopant": "Na", "share": 75}, "added_cations_1e14_per_cm2": {"Na": 5.44, "Sn": 1.81}, "method": "Learned potentials made this structure. NEP89 quenched the two films, and PET-MAD relaxed them, and then, with every mass set to 25 u, melted the middle of the stack at 5000 K, held it at 3200 K for 4.5 ps, cooled it to 1400 K in 9 ps and then to 100 K, and relaxed it. r²SCAN at 500 eV (PAW, Γ point, dipole correction) then relaxed it for up to 12 steps, towards 0.12 eV/Å. Atoms tagged 0 stayed where the potentials put them, and those tagged 2 moved as one body. The undoped stacks' and crystalline oxides' values were calculated beforehand in the DFT code, with the same PAW files. A threshold shift is the vacuum step of a blank, which is the same stack with a layer of HfO₂, less this stack's.", "check_against_measurements": "This method missed its check: for six elements, differences between mean shifts were 0.32 V off, where 0.25 was allowed and predicting no change gives 0.44. That supports a large change's direction, and not its size. The other quantities are unchecked. No measured shift was compared for Na. No measured shift was compared for Sn.", "limits": "There is no silicon channel, gate metal or fixed charge, and the layer was put at the interface by hand. The potentials have no explicit long-range electrostatics. PET-MAD's energies favour large dipoles more than r²SCAN's do, so it probably exaggerates differences between layers. The slab's free faces can set its gap. The melt's height is fixed by an assumed volume for each oxide, which the added thickness mostly repeats.", "note": "This is one small glass. Its step scatters from glass to glass by 0.6 to 1.2 V, depending on the layer, so only the mean of many is a prediction. A state's shares are as the DFT code divides it among the atoms, and another division would give other shares.", "zero_of_the_shifts": "The blank only adds HfO₂ to HfO₂, which should shift nothing, yet its vacuum step lies 0.26 ± 0.05 V from that of the stack with no layer, for an unknown cause. So the zero of these shifts is unsure by about that much, and those from the blank were mostly more negative than the measured ones.", "threshold_shift_of_all_cells_V": {"mean": -1.238, "standard_error": 0.077, "cells": 121, "mean_from_the_stack_with_no_layer": -0.966}, "r2SCAN": {"vacuum_step_hafnia_less_silica_eV": -0.652, "slab_gap_eV": 2.636, "highest_filled_state_shares": {"O": 0.94, "Si": 0.03, "Hf": 0.01, "Na": 0.01, "Sn": 0.0}, "lowest_empty_state_shares": {"O": 0.56, "Si": 0.05, "Hf": 0.03, "Na": 0.03, "Sn": 0.33}, "threshold_shift_V": -1.173, "largest_force_left_eV_per_angstrom": 0.295, "dopants": {"Na": {"effective_coordination_number": 3.62, "oxygen_bond_angstrom": 2.334, "share_of_its_oxygens_on_Si": 0.63, "share_of_its_oxygens_on_Hf": 0.47}, "Sn": {"effective_coordination_number": 4.51, "oxygen_bond_angstrom": 1.994, "share_of_its_oxygens_on_Si": 0.56, "share_of_its_oxygens_on_Hf": 0.44}}, "Si_O_Si_bridges": 43, "oxygens_on_one_Si": 10, "O_O_bonds": 0}, "structure_from_the_learned_potentials": {"cell_angstrom": [10.5, 10.5, 28.0], "elements": "O Si O O O O O O Si Si O O O Si O O O Si O O Si O O O Si Si O Si Si Si Si O O O O O O Si Si O Si O Si O O O O O Si Si O O O Si O O O Si O O Si O Si O O Si Si O O O O O Hf O O O Hf O O O O O O O O O Hf O Hf O O O O O O O Hf O O O O O Hf O Hf O O O Hf O Hf Hf Hf O O O Hf O Hf Hf O O O Hf Hf O Hf O Hf O O Hf O O O Hf O Hf Hf Hf O Hf O O Na O Na Na O Sn Na Sn O O O O O Na Na", "tags": "110000110001111101010001101100011000100010010101110001001001010101101000212111222211222212122122111221111212222212121111211221222122111112122111111111111111111", "positions_angstrom": [[1.95, 6.329, 11.451], [0.713, 1.216, 9.173], [7.84, 9.416, 5.567], [8.157, 5.403, 7.356], [1.144, 0.239, 5.814], [3.814, 4.537, 5.554], [7.818, 9.332, 9.823], [6.71, 1.02, 9.64], [5.002, 1.686, 6.089], [2.759, 5.348, 6.517], [5.724, 2.92, 5.343], [5.126, 9.409, 13.17], [5.29, 9.453, 10.333], [4.682, 8.852, 11.729], [8.66, 2.899, 11.813], [6.516, 5.108, 12.216], [7.448, 3.324, 8.865], [9.868, 3.566, 10.916], [1.737, 1.59, 7.936], [3.073, 9.119, 11.5], [8.158, 5.497, 5.728], [0.932, 2.723, 5.616], [3.029, 6.828, 5.935], [9.332, 4.694, 9.835], [8.532, 8.327, 10.864], [9.995, 9.21, 8.619], [9.999, 8.37, 10.057], [1.945, 4.886, 12.044], [6.322, 9.556, 6.133], [4.019, 7.942, 6.551], [8.679, 4.283, 8.406], [5.51, 5.701, 9.803], [5.081, 7.278, 11.739], [1.177, 5.092, 6.416], [6.14, 9.698, 7.751], [0.122, 8.522, 5.571], [2.114, 4.868, 13.653], [4.744, 5.787, 8.413], [5.435, 4.437, 5.798], [9.903, 0.354, 8.669], [6.21, 6.272, 11.175], [5.652, 0.36, 5.472], [0.051, 3.935, 6.193], [5.038, 2.934, 10.035], [9.838, 3.474, 7.588], [3.503, 1.241, 11.554], [8.956, 8.503, 7.607], [1.544, 0.225, 10.147], [2.314, 0.109, 11.584], [6.145, 2.371, 9.0], [4.578, 7.365, 7.987], [5.369, 8.294, 5.719], [9.338, 4.465, 5.24], [8.502, 8.24, 13.964], [8.583, 6.984, 5.328], [2.973, 9.179, 6.46], [0.132, 2.428, 10.044], [1.333, 9.26, 6.417], [5.412, 1.902, 7.634], [3.119, 3.853, 11.494], [9.041, 8.372, 5.985], [8.465, 9.605, 14.919], [1.845, 1.586, 6.316], [8.654, 8.894, 12.369], [5.596, 4.886, 7.36], [4.225, 2.691, 11.432], [6.437, 9.972, 9.338], [3.397, 1.702, 5.906], [1.424, 0.133, 12.874], [3.217, 5.222, 8.099], [0.969, 8.95, 7.974], [6.674, 5.241, 5.099], [6.506, 7.883, 22.475], [1.026, 5.954, 18.84], [10.462, 6.145, 22.848], [1.575, 8.27, 17.857], [8.023, 9.68, 16.917], [9.217, 2.618, 19.241], [2.404, 9.641, 22.895], [5.209, 9.632, 22.844], [2.723, 4.385, 21.071], [0.003, 4.396, 20.885], [4.177, 9.68, 19.147], [6.871, 0.933, 17.127], [2.405, 6.135, 22.889], [7.978, 0.886, 21.084], [6.504, 0.884, 22.471], [7.65, 9.637, 22.901], [10.172, 4.411, 18.713], [0.009, 0.888, 20.888], [7.077, 7.479, 14.156], [10.455, 2.648, 22.839], [2.728, 0.886, 21.08], [9.266, 4.227, 16.926], [5.259, 7.878, 20.886], [7.981, 7.89, 21.09], [3.089, 9.579, 17.272], [4.614, 6.264, 14.92], [9.378, 1.033, 16.986], [5.252, 4.382, 20.878], [2.398, 2.64, 22.89], [4.224, 0.843, 17.202], [5.565, 0.756, 18.693], [9.668, 9.738, 19.17], [2.921, 2.429, 17.505], [0.011, 7.902, 20.895], [1.88, 5.796, 16.118], [7.975, 4.392, 21.078], [3.843, 6.135, 21.361], [7.646, 2.637, 22.89], [9.093, 6.14, 21.374], [1.255, 4.389, 22.468], [2.641, 6.397, 17.836], [5.258, 0.879, 20.883], [1.73, 0.61, 17.71], [5.208, 6.128, 22.84], [5.609, 7.922, 18.687], [0.448, 4.181, 11.91], [10.295, 7.769, 18.741], [3.291, 4.825, 15.201], [5.204, 2.636, 22.837], [6.794, 9.574, 18.868], [3.781, 4.524, 17.399], [1.261, 7.89, 22.478], [1.255, 0.889, 22.473], [6.434, 6.157, 18.373], [3.844, 9.636, 21.367], [7.651, 6.134, 22.899], [9.088, 2.641, 21.365], [3.02, 2.819, 15.578], [10.46, 9.648, 22.859], [3.839, 2.636, 21.36], [4.251, 2.568, 19.177], [5.296, 2.622, 12.682], [6.623, 3.367, 17.867], [8.017, 2.622, 16.681], [4.032, 6.163, 19.35], [6.501, 4.385, 22.466], [10.495, 1.069, 18.659], [9.097, 9.641, 21.379], [2.729, 7.888, 21.083], [5.329, 4.54, 18.761], [6.32, 8.559, 16.582], [9.133, 6.122, 19.296], [0.03, 5.38, 14.884], [7.632, 3.012, 14.728], [3.557, 0.806, 14.246], [1.925, 7.731, 9.871], [7.641, 6.978, 10.82], [5.266, 8.154, 14.857], [7.794, 6.263, 16.531], [7.087, 3.402, 12.904], [1.166, 2.994, 18.382], [3.584, 9.259, 15.386], [9.764, 7.305, 14.147], [9.073, 8.004, 17.242], [4.071, 7.761, 17.408], [1.302, 7.904, 13.119], [9.806, 0.39, 13.41]]}, "structure_after_r2SCAN": {"cell_angstrom": [10.5, 10.5, 28.0], "elements": "O Si O O O O O O Si Si O O O Si O O O Si O O Si O O O Si Si O Si Si Si Si O O O O O O Si Si O Si O Si O O O O O Si Si O O O Si O O O Si O O Si O Si O O Si Si O O O O O Hf O O O Hf O O O O O O O O O Hf O Hf O O O O O O O Hf O O O O O Hf O Hf O O O Hf O Hf Hf Hf O O O Hf O Hf Hf O O O Hf Hf O Hf O Hf O O Hf O O O Hf O Hf Hf Hf O Hf O O Na O Na Na O Sn Na Sn O O O O O Na Na", "tags": "110000110001111101010001101100011000100010010101110001001001010101101000212111222211222212122122111221111212222212121111211221222122111112122111111111111111111", "positions_angstrom": [[2.174, 6.348, 10.668], [0.728, 1.212, 9.182], [7.84, 9.416, 5.567], [8.157, 5.403, 7.356], [1.144, 0.239, 5.814], [3.814, 4.537, 5.554], [7.699, 9.307, 9.806], [6.673, 1.055, 9.668], [5.002, 1.686, 6.089], [2.759, 5.348, 6.517], [5.724, 2.92, 5.343], [5.51, 9.701, 12.889], [5.09, 9.549, 10.151], [4.739, 9.044, 11.665], [8.836, 3.088, 11.872], [6.361, 5.256, 12.267], [7.448, 3.324, 8.865], [10.006, 3.675, 10.872], [1.737, 1.59, 7.936], [3.117, 9.309, 11.693], [8.158, 5.497, 5.728], [0.932, 2.723, 5.616], [3.029, 6.828, 5.935], [9.354, 4.737, 9.802], [8.521, 8.413, 10.855], [9.995, 9.21, 8.619], [9.96, 8.407, 10.04], [2.106, 5.176, 11.688], [6.322, 9.556, 6.133], [4.019, 7.942, 6.551], [8.679, 4.283, 8.406], [5.57, 5.78, 9.781], [5.072, 7.454, 11.661], [1.177, 5.092, 6.416], [6.14, 9.698, 7.751], [0.122, 8.522, 5.571], [2.17, 5.735, 13.228], [4.744, 5.787, 8.413], [5.435, 4.437, 5.798], [9.903, 0.354, 8.669], [6.19, 6.404, 11.165], [5.652, 0.36, 5.472], [0.051, 3.935, 6.193], [5.02, 3.05, 9.946], [9.838, 3.474, 7.588], [3.552, 1.409, 11.525], [8.956, 8.503, 7.607], [1.626, 0.251, 10.138], [2.343, 0.302, 11.631], [6.137, 2.398, 8.986], [4.578, 7.365, 7.987], [5.369, 8.294, 5.719], [9.338, 4.465, 5.24], [8.723, 8.62, 13.851], [8.583, 6.984, 5.328], [2.973, 9.179, 6.46], [0.168, 2.444, 10.044], [1.333, 9.26, 6.417], [5.412, 1.902, 7.634], [3.329, 4.035, 11.653], [9.041, 8.372, 5.985], [8.719, 10.045, 14.692], [1.845, 1.586, 6.316], [8.709, 9.158, 12.253], [5.596, 4.886, 7.36], [4.338, 2.818, 11.403], [6.373, 10.022, 9.314], [3.397, 1.702, 5.906], [1.379, 0.456, 12.831], [3.217, 5.222, 8.099], [0.969, 8.95, 7.974], [6.674, 5.241, 5.099], [6.788, 8.526, 22.036], [1.399, 6.601, 18.458], [10.744, 6.787, 22.41], [1.903, 8.858, 17.354], [8.401, 10.284, 16.706], [9.504, 3.255, 18.76], [2.686, 10.283, 22.457], [5.491, 10.275, 22.406], [3.005, 5.028, 20.633], [0.285, 5.039, 20.446], [4.489, 10.313, 18.717], [7.176, 1.478, 16.653], [2.687, 6.778, 22.451], [8.261, 1.529, 20.645], [6.787, 1.526, 22.033], [7.933, 10.28, 22.463], [10.534, 5.078, 18.298], [0.292, 1.53, 20.449], [7.324, 7.827, 14.141], [10.737, 3.291, 22.4], [3.011, 1.528, 20.642], [9.508, 4.878, 16.58], [5.542, 8.52, 20.448], [8.263, 8.533, 20.652], [3.409, 10.21, 16.91], [4.683, 6.886, 14.65], [9.711, 1.636, 16.616], [5.534, 5.025, 20.44], [2.681, 3.282, 22.452], [4.545, 1.52, 16.761], [5.903, 1.504, 18.252], [9.956, 10.37, 18.685], [3.21, 3.064, 17.056], [0.293, 8.544, 20.457], [2.02, 6.15, 15.804], [8.257, 5.034, 20.64], [4.125, 6.777, 20.923], [7.928, 3.28, 22.451], [9.375, 6.783, 20.936], [1.537, 5.032, 22.03], [2.966, 6.99, 17.344], [5.54, 1.522, 20.445], [2.056, 1.23, 17.32], [5.49, 6.771, 22.402], [5.949, 8.573, 18.286], [0.658, 4.356, 11.737], [10.659, 8.386, 18.319], [3.429, 5.386, 14.714], [5.486, 3.278, 22.399], [7.116, 10.265, 18.548], [4.147, 5.09, 16.89], [1.543, 8.533, 22.04], [1.538, 1.532, 22.034], [6.706, 6.718, 17.951], [4.126, 10.279, 20.928], [7.933, 6.776, 22.461], [9.371, 3.283, 20.926], [3.258, 3.4, 15.089], [10.743, 10.291, 22.42], [4.121, 3.279, 20.922], [4.403, 3.216, 18.776], [5.523, 2.642, 12.546], [6.852, 3.596, 17.938], [8.339, 3.177, 16.609], [4.275, 6.721, 18.907], [6.783, 5.027, 22.028], [10.854, 1.711, 18.266], [9.379, 10.283, 20.94], [3.012, 8.531, 20.645], [5.591, 5.143, 18.354], [6.634, 9.2, 16.356], [9.47, 6.754, 18.87], [0.141, 5.663, 14.584], [7.781, 3.558, 14.687], [4.181, 1.419, 14.1], [2.377, 8.21, 9.699], [7.68, 7.026, 10.923], [5.558, 8.665, 14.697], [8.172, 6.81, 16.167], [7.206, 3.628, 12.858], [1.455, 3.61, 17.935], [3.959, 9.894, 15.049], [9.967, 7.654, 13.997], [9.387, 8.545, 16.883], [4.404, 8.369, 17.013], [1.47, 8.016, 12.988], [9.836, 0.937, 13.29]]}, "run_times": ["melt and quench of 2 cells with the learned potential PET-MAD, 64 runs (159 atoms): 3,221 to 5,228 s each on 4 vCPUs (AMD EPYC, Intel Xeon).", "r²SCAN relaxation, 124 runs (159 atoms): 97 to 925 s each on 16 vCPUs (AMD EPYC, Intel Xeon).", "HSE06 single point, 4 runs (159 atoms): 355 to 766 s each on 16 vCPUs (AMD EPYC, Intel Xeon)."]}